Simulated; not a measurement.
{"formula": "Sn3WO6", "space_group": "C2/c", "property": "surface energy and band edges", "of": {"face": "(1 1 0)", "termination": "Sn, with Sn at 0.47 Å and O at 0.58 Å beneath it as cut"}, "method": {"name": "r²SCAN+rVV10 on a slab", "program": "dft"}, "notes": ["The cut isn't flat, but goes round some atoms.", "The slab is bare and stoichiometric. A learned potential (PET-OMat) chose its cut and starting positions, from which r²SCAN+rVV10 relaxed it, with its middle held.", "The values leave out spin–orbit coupling.", "The remaining notes are on the crystal's structure and ground state.", "The gap in r²SCAN+rVV10 is typically 20 to 30% too narrow, by our tests."], "caution": "Some of these results are doubtful; see the notes after them.", "values": {"surface_energy_J_per_m2": null, "ionisation_energy_eV": null, "electron_affinity_eV": null}, "structure": {"cell": {"a": 12.684, "b": 8.04, "c": 13.693, "beta": 111.49}, "sites": [["Sn", "8f", 0.0733, 0.1262, 0.1171], ["Sn", "8f", 0.1624, 0.4364, 0.3721], ["Sn", "8f", 0.1668, 0.1494, 0.8844], ["W", "8f", 0.0792, 0.3689, 0.5913], ["O", "8f", 0.0441, 0.1453, 0.5432], ["O", "8f", 0.0455, 0.4004, 0.0796], ["O", "8f", 0.0634, 0.3568, 0.8799], ["O", "8f", 0.1707, 0.3417, 0.722], ["O", "8f", 0.1869, 0.3926, 0.5307], ["O", "8f", 0.2101, 0.1407, 0.0596]], "relaxed_in": "r²SCAN+rVV10", "starting_structure": "a calculated one from the Materials Project", "slab": {"atoms": 80, "thickness_A": 13.3, "surface_cell": {"a": 7.51, "b": 13.43, "gamma": 104.1}}}, "ground_state": {"method": "r²SCAN+rVV10", "program": "dft", "energy_above_hull_meV_per_atom": 35, "magnetic_order": "none"}, "notes_on_the_results": {"notes": ["More than 3.5 Å below the face, neighbouring atoms move 0.7 Å against each other as the slab relaxes, so it may no longer be a piece of this crystal. So its figures are unreliable, and none is given as a value.", "The cut breaks 8.2 Sn–O (2.16 to 2.38 Å) bonds per nm², besides 2.0 Sn–O (2.74 Å) contacts, for the two new faces together."], "on_the_method": {"known_error": "None applies, since it gives no value."}}, "run_times": {"this_property": ["The learned potential PET-OMat, first guess at the structure, which DFT may not use (40 atoms): 11 s on 4 vCPUs (AMD EPYC).", "The learned potential PET-OMat, screening and relaxations of candidate slabs, 4 runs: from 3.5 min (at most 128 atoms, 1 face) to 26 min (at most 128 atoms, 12 faces) on 16 vCPUs, summing to 49 min.", "r²SCAN+rVV10 relaxation in a fixed cell, 5 runs (cell with vacuum): from 48 s (40 atoms, 9 k-points, 8 steps) to 2.0 min (120 atoms, 4 k-points, 6 steps) on 16 vCPUs (AMD EPYC), summing to 6.3 min.", "r²SCAN+rVV10 single point, 9 runs: from 9 s (40 atoms, 18 k-points) to 92 s (120 atoms, 6 k-points, cell with vacuum) on 16 vCPUs (AMD EPYC), summing to 4.8 min.", "r²SCAN+rVV10 single point (40 atoms, 4 k-points, cell with vacuum): 29 s on 4 vCPUs (AMD EPYC).", "r²SCAN+rVV10 single point with band energies, 4 runs: from 8 s (40 atoms, 18 k-points, bands at 1 k-point) to 3.4 min (120 atoms, 6 k-points, bands at 14 k-points, cell with vacuum) on 16 vCPUs (AMD EPYC), summing to 5.0 min.", "HSE06 single point with band energies (40 atoms, 18 k-points, bands at 3 k-points): 48 s on 32 vCPUs (AMD EPYC).", "HSE06 single point (40 atoms, 4 k-points, cell with vacuum): 8.5 min on 16 vCPUs (AMD EPYC).", "HSE06 single point (80 atoms, 2 k-points, cell with vacuum): 66 min on 32 vCPUs (Intel Xeon).", "Together these used 55 vCPU-hours.", "These runs were for 3 cuts of its faces together."]}}